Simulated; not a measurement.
{"formula": "BaMgCdF6", "space_group": "Imma", "property": "effective masses", "method": {"name": "r²SCAN without spin–orbit coupling or phonons, as the bare bands' conductivity masses, averaged over each edge's carriers at 300 K", "program": "The DFT code and BoltzTraP2 26.3.1", "known_error": "We have no test on bands as narrow as its holes', whose masses depend strongly on the functional, and whose real carriers often hop as small polarons, while in our tests the electrons' masses of 12 semiconductors were 8% off HSE06's."}, "notes": ["A carrier's mass is the harmonic mean over directions.", "The distance to the next band is the least at one k-point, among the states within 0.1 eV of the edge.", "The remaining notes are on the crystal's structure and ground state.", "The gap of a halide in r²SCAN is typically 25 to 35% too narrow, by our tests."], "structure": {"cell": {"a": 7.053, "b": 7.214, "c": 10.057}, "sites": [["Ba", "4e", 0, 0.25, 0.5849], ["Mg", "4c", 0.25, 0.25, 0.25], ["Cd", "4a", 0, 0, 0], ["F", "4e", 0, 0.25, 0.1651], ["F", "4e", 0, 0.25, 0.8716], ["F", "16j", 0.2024, 0.0584, 0.3833]], "relaxed_in": "r²SCAN", "starting_structure": "a calculated one from the Alexandria database"}, "values": {"electron_mass_mₑ": 0.6, "electron_masses_by_direction_mₑ": {"along b": 0.58, "along a": 0.61, "along c": 0.63}, "electron_density_of_states_mass_mₑ": 0.6, "effective_density_of_conduction_states_at_300_K_per_cm3": 1.2e+19, "conduction_bottom_at": "Γ", "distance_to_the_next_conduction_band_eV": 2.43, "hole_mass_mₑ": 5.1, "hole_masses_by_direction_mₑ": {"along c": 2.4, "along a": 8.4, "along b": 19}, "hole_density_of_states_mass_mₑ": 13, "effective_density_of_valence_states_at_300_K_per_cm3": 1.2e+21, "valence_top_at": "Γ", "distance_to_the_next_valence_band_eV": 0.0}, "ground_state": {"method": "r²SCAN", "program": "dft", "energy_above_hull_meV_per_atom": 50, "magnetic_order": "none"}, "run_times": {"this_property": ["r²SCAN single point with band energies, 2 runs (18 atoms, 48 k-points): 10 s (bands at 1 k-point) and 22 s (bands at 38 k-points) on 4 vCPUs (Intel Xeon).", "r²SCAN single point with band energies, 4 runs (18 atoms, 48 k-points): from 30 s (bands at 260 k-points) to 75 s (bands at 320 k-points) on 16 vCPUs (Intel Xeon), summing to 2.8 min.", "BoltzTraP2, band interpolation and Boltzmann transport (18 atoms, 10 bands, 504 irreducible k-points): 5 s on 4 vCPUs (AMD EPYC).", "Together these used 47 vCPU-minutes."]}}